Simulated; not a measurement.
{"material": "LaCu₂ on Si(110)", "family": "metallic compounds on silicon and germanium", "design": {"semiconductor": "Si", "face": "(110)", "contact": "LaCu2"}, "name": "LaCu₂ on Si(110)", "semiconductor": "Si", "semiconductor_face": "(110)", "contact": "LaCu2", "contact_structure": "relaxed from COD 1524225", "contact_space_group": "P6/mmm", "spin": "none, so any magnetic order is left out", "terminating_element": null, "segregated_element": null, "method": "Periodic cells of alternating semiconductor and contact, each with two interfaces and its own orientation of the contact, which takes the strain. The learned potential PET-MAD chose each cell's endings and arrangement. Our DFT code then relaxed all but the semiconductor's middle in r²SCAN (PAW, 480 eV). A barrier joins r²SCAN's Fermi level to the bulk's HSE06 band edges through the electrostatic potential in that middle, with spin–orbit coupling in the valence edge. It and the interface energy are means of the cell's two interfaces. The interface energy is against the bulk semiconductor and the strained contact, whose strain energy is the learned potential's, at the chemical potentials given, which are in the middle of any range that is left free, and against the pure element for any added atoms. That with no reservoir has each cell at the potentials that favour it least, of those that the two crystals allow. A relaxation has settled once its forces are under 0.12 eV/Å and the next step promises under 0.03 eV, or once they are under 0.35 eV/Å and two steps have gained under 0.03 eV.", "check_against_measurements": {"summary": "This method failed its comparison with measurements on such contacts. Against published barriers of 12 compound contacts on Si and Ge, half of them sputtered nitrides and most with one reading, it was 0.30 eV off (root mean square). The difference between two contacts was 0.36 eV off, which is worse than the 0.26 eV of predicting none, and had the right sign in only 7 of 18 pairs that differ by 0.2 eV or more. Three of the nitrides, including the worst miss, had an amorphous layer at the interface, which the calculation lacks, but it fails without them too. SiGe and interface energies are unchecked. So these values are this method's, and aren't known to be a real contact's.", "properties": {}}, "notes": ["every interface is clean and at 0 K; the search lets the outer 3 to 4 Å of each crystal mix, which for a reactive metal can take up most or all of the contact, as that may be only 11 Å thick", "the search is short and can miss the lowest arrangement, and the barriers have no image lowering or band bending", "the k-mesh is shifted to leave out the zone's centre, so states at a band's very edge aren't sampled; a negative barrier means that the Fermi level lies in the band, and its size is rough", "VASP supplied the band edges' small steps from the k-mesh to the true extrema, and the spin–orbit shift"], "caution": "Some of these results are doubtful; see the notes after them.", "electron_barrier_eV": 0.47, "hole_barrier_eV": 0.65, "hse06_band_gap_eV": 1.12, "interface_energy_J_per_m2": -0.35, "interface_energy_with_no_reservoir_J_per_m2": -0.18, "values_are": "means over the cells", "cells_without_a_result": 0, "barrier_standard_error_eV": 0.1, "barrier_standard_error_is": "from these cells' scatter", "chemical_potentials_against_the_elements_eV": {"Si": 0.0, "La": -0.3, "Cu": -0.15}, "cells": [{"contact_face": "(0001)", "contact_strains_percent": [3.3, 1.2], "area_angstrom2": 83.7, "formula": "Cu29La22Si97", "electron_barrier_eV": 0.36, "hole_barrier_eV": 0.76, "interface_energy_J_per_m2": -0.51, "rough_electron_barriers_at_the_semiconductors_upper_and_lower_faces_from_the_field_in_its_middle_eV": [0.26, 0.46], "k_mesh": [4, 4, 1], "largest_force_eV_per_angstrom": 0.114, "relaxation_settled": true, "thickest_mixed_layer_angstrom": 4.0, "contact_atoms": 51, "contact_atoms_over_3.6_angstrom_from_the_semiconductors": 18, "structure_from_the_learned_potential": {"lattice_angstrom": [[-7.693, 0.0, 0.0], [-3.846, -10.879, 0.0], [1.327, -0.836, 36.273]], "species": ["Cu", "Cu", "Cu", "Cu", "Si", "Si", "Cu", "Cu", "Cu", "Cu", "Si", "Si", "La", "La", "La", "La", "La", "La", "Cu", "Si", "Si", "Si", "Si", "Si", "Si", "Si", "Si", "Si", "Si", "Si", "Si", "Si", "Si", "Si", "Si", "Si", "Si", "Si", "Si", "Si", "Si", "Si", "Si", "Si", "Si", "Si", "Si", "Si", "Si", "Si", "Si", "Si", "Si", "Si", "Si", "Si", "Si", "Si", "Si", "Si", "Si", "Si", "Si", "Si", "Si", "Si", "Si", "Si", "Si", "Si", "Si", "Si", "Si", "Si", "Si", "Si", "Si", "Si", "Si", "Si", "Si", "Si", "Si", "Si", "Si", "Si", "Si", "Si", "Si", "Si", "Si", "Si", "Si", "Si", "Si", "Si", "Si", "Si", "Si", "Si", "Si", "Si", "Si", "Si", "Si", "Si", "Si", "La", "Si", "Si", "La", "Si", "La", "Cu", "La", "La", "La", "Si", "Cu", "Cu", "Cu", "Si", "Cu", "Cu", "Cu", "Cu", "Cu", "Cu", "La", "La", "La", "La", "La", "Cu", "Cu", "Cu", "Cu", "Cu", "Cu", "Cu", "Cu", "Cu", "Cu", "La", "La", "La", "La", "La"], "cartesian_positions_angstrom": [[-9.273, -9.851, -14.946], [-5.408, -3.706, -14.879], [-10.334, -7.671, -14.443], [-5.249, -7.78, -14.264], [-6.512, -5.785, -14.358], [-8.994, -5.72, -14.246], [-2.424, -3.438, -14.124], [-1.104, -1.313, -14.155], [-6.367, -10.064, -13.992], [-6.388, -1.352, -14.05], [-4.458, -2.494, -13.176], [-4.558, -0.098, -13.135], [-3.693, -9.495, -12.452], [-3.835, -5.312, -12.381], [-7.49, -3.957, -12.255], [-7.765, -8.105, -12.171], [-2.16, -1.293, -11.456], [-5.657, -1.465, -10.596], [-5.568, -6.919, -10.536], [-1.911, -4.195, -9.862], [-5.746, -9.143, -9.723], [-9.651, -9.2, -9.707], [-7.678, -5.741, -9.719], [-5.75, -4.336, -9.64], [-3.913, -10.604, -9.569], [-7.659, -10.482, -9.482], [-3.8, -5.648, -9.464], [-1.909, -2.778, -7.884], [-7.702, -1.336, -7.805], [-5.755, -2.755, -7.789], [-3.804, -1.326, -7.793], [-9.618, -8.158, -7.611], [-5.773, -8.107, -7.605], [-7.716, -6.792, -7.631], [-3.824, -6.822, -7.499], [-9.606, -9.569, -5.755], [-5.768, -9.558, -5.763], [-5.773, -4.036, -5.789], [-1.916, -4.016, -5.823], [-7.701, -5.394, -5.761], [-3.836, -5.37, -5.706], [-3.84, -0.044, -5.785], [0.003, -0.04, -5.795], [-7.693, -6.8, -3.846], [-3.846, -6.8, -3.846], [-3.846, -1.36, -3.846], [-7.693, -1.36, -3.846], [-5.77, -2.72, -3.846], [-1.923, -2.72, -3.846], [-5.77, -8.159, -3.846], [-9.616, -8.159, -3.846], [-5.77, -4.08, -1.923], [-1.923, -4.08, -1.923], [-5.77, -9.519, -1.923], [-9.616, -9.519, -1.923], [-3.846, 0.0, -1.923], [0.0, 0.0, -1.923], [-3.846, -5.44, -1.923], [-7.693, -5.44, -1.923], [-3.846, -1.36, 0.0], [-7.693, -1.36, 0.0], [-3.846, -6.8, 0.0], [-7.693, -6.8, 0.0], [-5.77, -8.159, 0.0], [-9.616, -8.159, 0.0], [-1.923, -2.72, 0.0], [-5.77, -2.72, 0.0], [-5.77, -9.519, 1.923], [-9.616, -9.519, 1.923], [-1.923, -4.08, 1.923], [-5.77, -4.08, 1.923], [-3.846, -5.44, 1.923], [-7.693, -5.44, 1.923], [0.0, 0.0, 1.923], [-3.846, 0.0, 1.923], [-3.846, -6.8, 3.846], [-7.693, -6.8, 3.846], [-7.693, -1.36, 3.846], [-3.846, -1.36, 3.846], [-1.923, -2.72, 3.846], [-5.77, -2.72, 3.846], [-9.616, -8.159, 3.846], [-5.77, -8.159, 3.846], [-1.951, -4.032, 5.787], [-5.754, -4.152, 5.667], [-9.619, -9.542, 5.786], [-5.77, -9.533, 5.791], [0.006, -0.026, 5.841], [-3.846, -0.025, 5.84], [-7.735, -5.385, 5.704], [-3.822, -5.439, 5.726], [-5.816, -8.021, 7.594], [-7.78, -6.747, 7.57], [-5.722, -2.863, 7.572], [-3.858, -6.74, 7.65], [-1.922, -2.744, 7.787], [-9.675, -8.147, 7.674], [-7.603, -1.48, 7.764], [-3.906, -1.355, 7.846], [-7.75, -5.528, 9.595], [-5.783, -4.07, 9.596], [-3.792, -5.484, 9.639], [-6.036, -8.934, 9.716], [-1.934, -4.104, 9.813], [-9.607, -9.098, 9.862], [-6.585, -1.722, 10.051], [-4.683, -0.388, 10.081], [-1.746, -1.002, 10.296], [-7.812, -7.748, 10.657], [-4.064, -8.903, 10.965], [-5.588, -6.257, 11.827], [-2.774, -3.548, 12.103], [-7.275, -3.552, 12.298], [-4.09, -1.598, 12.251], [-9.917, -6.664, 12.352], [-6.422, -9.324, 12.923], [-10.419, -10.793, 12.822], [-1.788, -1.556, 13.363], [-4.141, -4.355, 13.943], [-1.59, -4.164, 14.258], [-7.671, -6.487, 14.291], [-5.301, -2.285, 14.352], [-3.846, -8.743, 14.769], [-3.848, -0.363, 14.5], [-8.972, -8.743, 14.555], [-5.112, -6.638, 14.583], [-7.726, -2.169, 14.952], [-5.114, -10.916, 15.194], [-2.811, -2.378, 16.424], [-6.166, -0.025, 16.505], [-6.581, -8.66, 16.415], [-2.552, -6.433, 16.22], [-6.416, -4.479, 16.203], [-1.352, -0.048, 17.864], [-9.017, -8.705, 18.264], [-5.154, -6.503, 18.086], [-9.05, -4.38, 18.17], [-5.191, -2.22, 18.432], [-3.899, -0.051, 18.656], [-3.866, -8.69, 17.927], [-7.732, -6.521, 18.16], [-3.892, -4.364, 18.646], [-7.746, -2.225, 17.819], [-2.427, -2.166, 20.231], [-6.713, 0.014, 20.069], [-6.341, -8.666, 19.961], [-2.579, -6.659, 19.953], [-6.627, -4.35, 19.994]]}, "structure_relaxed_in_r2scan": {"lattice_angstrom": [[-7.693, 0.0, 0.0], [-3.846, -10.879, 0.0], [1.359, -0.893, 36.326]], "species": ["Cu", "Cu", "Cu", "Cu", "Si", "Si", "Cu", "Cu", "Cu", "Cu", "Si", "Si", "La", "La", "La", "La", "La", "La", "Cu", "Si", "Si", "Si", "Si", "Si", "Si", "Si", "Si", "Si", "Si", "Si", "Si", "Si", "Si", "Si", "Si", "Si", "Si", "Si", "Si", "Si", "Si", "Si", "Si", "Si", "Si", "Si", "Si", "Si", "Si", "Si", "Si", "Si", "Si", "Si", "Si", "Si", "Si", "Si", "Si", "Si", "Si", "Si", "Si", "Si", "Si", "Si", "Si", "Si", "Si", "Si", "Si", "Si", "Si", "Si", "Si", "Si", "Si", "Si", "Si", "Si", "Si", "Si", "Si", "Si", "Si", "Si", "Si", "Si", "Si", "Si", "Si", "Si", "Si", "Si", "Si", "Si", "Si", "Si", "Si", "Si", "Si", "Si", "Si", "Si", "Si", "Si", "Si", "La", "Si", "Si", "La", "Si", "La", "Cu", "La", "La", "La", "Si", "Cu", "Cu", "Cu", "Si", "Cu", "Cu", "Cu", "Cu", "Cu", "Cu", "La", "La", "La", "La", "La", "Cu", "Cu", "Cu", "Cu", "Cu", "Cu", "Cu", "Cu", "Cu", "Cu", "La", "La", "La", "La", "La"], "cartesian_positions_angstrom": [[-9.234, -9.798, -14.889], [-5.468, -3.678, -14.881], [-10.302, -7.61, -14.447], [-5.245, -7.722, -14.196], [-6.523, -5.738, -14.33], [-8.971, -5.665, -14.272], [-2.399, -3.399, -14.127], [-1.037, -1.274, -14.125], [-6.334, -10.027, -13.997], [-6.345, -1.314, -14.145], [-4.432, -2.479, -13.24], [-4.485, -0.107, -13.163], [-3.653, -9.54, -12.503], [-3.812, -5.298, -12.414], [-7.485, -3.82, -12.306], [-7.791, -8.043, -12.241], [-2.194, -1.346, -11.452], [-5.676, -1.485, -10.676], [-5.49, -7.031, -10.547], [-1.897, -4.218, -9.861], [-5.768, -9.206, -9.738], [-9.651, -9.238, -9.744], [-7.642, -5.729, -9.75], [-5.765, -4.283, -9.612], [-3.927, -10.661, -9.576], [-7.672, -10.565, -9.47], [-3.844, -5.63, -9.479], [-1.929, -2.798, -7.872], [-7.73, -1.345, -7.768], [-5.779, -2.738, -7.76], [-3.824, -1.342, -7.749], [-9.624, -8.184, -7.645], [-5.782, -8.127, -7.628], [-7.726, -6.804, -7.664], [-3.829, -6.832, -7.525], [-9.615, -9.565, -5.762], [-5.775, -9.551, -5.762], [-5.782, -4.051, -5.785], [-1.92, -4.031, -5.816], [-7.708, -5.416, -5.776], [-3.84, -5.385, -5.718], [-3.844, -0.042, -5.773], [-0.009, -0.036, -5.784], [-7.693, -6.8, -3.846], [-3.846, -6.8, -3.846], [-3.846, -1.36, -3.846], [-7.693, -1.36, -3.846], [-5.77, -2.72, -3.846], [-1.923, -2.72, -3.846], [-5.77, -8.159, -3.846], [-9.616, -8.159, -3.846], [-5.77, -4.08, -1.923], [-1.923, -4.08, -1.923], [-5.77, -9.519, -1.923], [-9.616, -9.519, -1.923], [-3.846, 0.0, -1.923], [0.0, 0.0, -1.923], [-3.846, -5.44, -1.923], [-7.693, -5.44, -1.923], [-3.846, -1.36, 0.0], [-7.693, -1.36, 0.0], [-3.846, -6.8, 0.0], [-7.693, -6.8, 0.0], [-5.77, -8.159, 0.0], [-9.616, -8.159, 0.0], [-1.923, -2.72, 0.0], [-5.77, -2.72, 0.0], [-5.77, -9.519, 1.923], [-9.616, -9.519, 1.923], [-1.923, -4.08, 1.923], [-5.77, -4.08, 1.923], [-3.846, -5.44, 1.923], [-7.693, -5.44, 1.923], [0.0, 0.0, 1.923], [-3.846, 0.0, 1.923], [-3.846, -6.8, 3.846], [-7.693, -6.8, 3.846], [-7.693, -1.36, 3.846], [-3.846, -1.36, 3.846], [-1.923, -2.72, 3.846], [-5.77, -2.72, 3.846], [-9.616, -8.159, 3.846], [-5.77, -8.159, 3.846], [-1.955, -4.031, 5.779], [-5.749, -4.144, 5.677], [-9.609, -9.544, 5.779], [-5.758, -9.538, 5.786], [0.019, -0.035, 5.842], [-3.836, -0.028, 5.838], [-7.735, -5.378, 5.694], [-3.823, -5.446, 5.734], [-5.818, -8.037, 7.591], [-7.767, -6.735, 7.556], [-5.71, -2.857, 7.59], [-3.849, -6.752, 7.658], [-1.914, -2.744, 7.767], [-9.654, -8.146, 7.662], [-7.596, -1.464, 7.773], [-3.9, -1.343, 7.842], [-7.704, -5.521, 9.564], [-5.749, -4.055, 9.618], [-3.763, -5.485, 9.633], [-6.085, -8.964, 9.703], [-1.906, -4.093, 9.798], [-9.606, -9.077, 9.858], [-6.565, -1.682, 10.056], [-4.65, -0.374, 10.072], [-1.72, -1.006, 10.328], [-7.817, -7.707, 10.669], [-4.07, -8.885, 10.92], [-5.576, -6.221, 11.798], [-2.747, -3.538, 12.157], [-7.28, -3.53, 12.293], [-4.123, -1.606, 12.246], [-9.963, -6.653, 12.392], [-6.414, -9.354, 12.899], [-10.445, -10.775, 12.831], [-1.805, -1.543, 13.382], [-4.201, -4.345, 13.92], [-1.587, -4.16, 14.259], [-7.689, -6.474, 14.333], [-5.325, -2.258, 14.35], [-3.887, -8.736, 14.876], [-3.873, -0.365, 14.486], [-8.984, -8.713, 14.543], [-5.117, -6.626, 14.57], [-7.736, -2.155, 14.953], [-5.14, -10.917, 15.218], [-2.853, -2.393, 16.412], [-6.175, -0.022, 16.483], [-6.635, -8.677, 16.429], [-2.583, -6.4, 16.253], [-6.43, -4.458, 16.206], [-1.359, -0.075, 17.887], [-9.038, -8.736, 18.336], [-5.155, -6.52, 18.064], [-9.044, -4.379, 18.168], [-5.186, -2.207, 18.523], [-3.89, -0.062, 18.676], [-3.883, -8.697, 17.915], [-7.756, -6.556, 18.145], [-3.914, -4.375, 18.619], [-7.75, -2.215, 17.841], [-2.389, -2.185, 20.235], [-6.659, 0.019, 20.129], [-6.269, -8.723, 20.014], [-2.564, -6.619, 20.018], [-6.635, -4.382, 19.996]]}}, {"contact_face": "(10-11)", "contact_strains_percent": [-2.6, -6.9], "area_angstrom2": 83.7, "formula": "Cu32La22Si106", "electron_barrier_eV": 0.67, "hole_barrier_eV": 0.45, "interface_energy_J_per_m2": -0.4, "rough_electron_barriers_at_the_semiconductors_upper_and_lower_faces_from_the_field_in_its_middle_eV": [0.41, 0.93], "depth_of_the_deepest_atom_whose_bonding_differs_from_the_bulks_angstrom": 3.8, "k_mesh": [6, 2, 1], "largest_force_eV_per_angstrom": 0.108, "relaxation_settled": true, "thickest_mixed_layer_angstrom": 4.2, "contact_atoms": 54, "contact_atoms_over_3.6_angstrom_from_the_semiconductors": 17, "structure_from_the_learned_potential": {"lattice_angstrom": [[0.0, 5.44, 0.0], [-15.386, 0.0, 0.0], [6.966, -0.142, 38.59]], "species": ["La", "La", "La", "La", "Cu", "Cu", "Cu", "Cu", "Si", "Cu", "Si", "Cu", "Cu", "Si", "Cu", "Si", "La", "Si", "Si", "La", "Si", "La", "La", "Si", "Si", "Si", "Si", "Si", "Si", "Si", "La", "Si", "Si", "Si", "Si", "Si", "Si", "Si", "Si", "Si", "Si", "Si", "Si", "Si", "Si", "Si", "Si", "Si", "Si", "Si", "Si", "Si", "Si", "Si", "Si", "Si", "Si", "Si", "Si", "Si", "Si", "Si", "Si", "Si", "Si", "Si", "Si", "Si", "Si", "Si", "Si", "Si", "Si", "Si", "Si", "Si", "Si", "Si", "Si", "Si", "Si", "Si", "Si", "Si", "Si", "Si", "Si", "Si", "Si", "Si", "Si", "Si", "Si", "Si", "Si", "Si", "Si", "Si", "Si", "Si", "Si", "Si", "Si", "Si", "Si", "Si", "Si", "Si", "Si", "Si", "Si", "Si", "Si", "Si", "Si", "Si", "Si", "Si", "Si", "Cu", "Cu", "La", "Cu", "Si", "La", "Cu", "La", "La", "La", "Si", "Si", "Si", "Cu", "Cu", "Cu", "Cu", "La", "La", "La", "La", "Cu", "Cu", "Cu", "Cu", "Cu", "Cu", "Cu", "Cu", "La", "La", "La", "La", "Cu", "Cu", "Cu", "Cu", "Cu", "Cu", "Cu", "Cu"], "cartesian_positions_angstrom": [[-2.312, 5.828, -15.695], [-10.071, 3.035, -15.853], [-13.794, 1.526, -15.8], [-6.258, 4.719, -15.542], [-1.256, 2.912, -14.459], [-8.821, 5.954, -14.917], [-5.091, 2.054, -15.15], [-12.764, 4.18, -14.678], [-7.296, 2.278, -14.036], [-0.179, 5.938, -13.545], [-10.924, 5.522, -14.002], [-3.841, 3.789, -13.821], [-8.867, 4.049, -13.314], [-1.886, 4.519, -12.784], [-11.627, 2.228, -13.308], [-13.192, 0.434, -13.021], [-4.488, 1.157, -12.383], [-9.577, 2.106, -12.124], [-7.791, 0.558, -12.52], [-14.46, 3.123, -12.124], [-3.864, 3.872, -11.36], [-6.958, 3.571, -10.99], [-10.938, 4.644, -10.923], [-1.898, 2.675, -11.163], [-13.784, 0.324, -10.75], [-12.453, 1.956, -9.767], [-8.263, 0.21, -9.462], [-4.292, 5.268, -9.551], [-6.106, 1.175, -9.584], [-9.986, 1.852, -9.67], [-1.342, 0.072, -9.802], [-15.268, 3.973, -7.701], [-7.785, 4.141, -7.66], [-5.841, 2.691, -7.732], [-9.734, 2.87, -7.566], [-13.267, 2.736, -7.68], [-11.54, 4.307, -7.733], [-3.818, 3.96, -7.67], [-1.854, 2.63, -7.872], [-13.449, 1.362, -5.771], [-9.625, 1.373, -5.753], [-5.782, 1.358, -5.776], [-1.907, 1.368, -5.843], [-11.538, 0.036, -5.731], [-7.699, 0.024, -5.736], [-3.844, -0.012, -5.792], [0.022, -0.035, -5.817], [-11.539, 4.08, -3.846], [-7.693, 4.08, -3.846], [-3.846, 4.08, -3.846], [0.0, 4.08, -3.846], [-9.616, 2.72, -3.846], [-5.77, 2.72, -3.846], [-1.923, 2.72, -3.846], [-13.462, 2.72, -3.846], [-9.616, 1.36, -1.923], [-5.77, 1.36, -1.923], [-1.923, 1.36, -1.923], [-13.462, 1.36, -1.923], [-7.693, 0.0, -1.923], [-3.846, 0.0, -1.923], [0.0, 0.0, -1.923], [-11.539, 0.0, -1.923], [-7.693, 4.08, 0.0], [-3.846, 4.08, 0.0], [0.0, 4.08, 0.0], [-11.539, 4.08, 0.0], [-5.77, 2.72, 0.0], [-1.923, 2.72, 0.0], [-13.462, 2.72, 0.0], [-9.616, 2.72, 0.0], [-5.77, 1.36, 1.923], [-1.923, 1.36, 1.923], [-13.462, 1.36, 1.923], [-9.616, 1.36, 1.923], [-3.846, 0.0, 1.923], [0.0, 0.0, 1.923], [-11.539, 0.0, 1.923], [-7.693, 0.0, 1.923], [-3.846, 4.08, 3.846], [0.0, 4.08, 3.846], [-11.539, 4.08, 3.846], [-7.693, 4.08, 3.846], [-1.923, 2.72, 3.846], [-13.462, 2.72, 3.846], [-9.616, 2.72, 3.846], [-5.77, 2.72, 3.846], [-1.924, 1.354, 5.771], [-13.452, 1.358, 5.771], [-9.634, 1.36, 5.782], [-5.774, 1.357, 5.762], [0.003, -0.0, 5.763], [-11.54, -0.015, 5.801], [-7.712, 0.005, 5.756], [-3.847, 0.0, 5.771], [-7.736, 4.056, 7.65], [-15.387, 4.052, 7.66], [-5.78, 2.746, 7.661], [-3.843, 4.092, 7.702], [-1.932, 2.709, 7.707], [-13.437, 2.716, 7.697], [-9.65, 2.685, 7.737], [-11.526, 4.085, 7.766], [-7.748, 0.027, 9.515], [-5.83, 1.364, 9.549], [-15.366, 0.01, 9.54], [-3.888, 0.034, 9.628], [-13.411, 1.295, 9.571], [-1.919, 1.387, 9.683], [-9.651, 1.383, 9.726], [-11.523, 5.342, 9.792], [-4.024, 4.052, 11.481], [-15.151, 4.096, 11.401], [-7.65, 4.278, 11.488], [-5.935, 2.604, 11.527], [-1.884, 2.839, 11.578], [-13.494, 2.413, 11.608], [-9.564, 2.721, 11.743], [-11.662, 4.071, 11.896], [-6.791, 0.758, 12.824], [-14.177, 0.358, 12.927], [-1.81, 0.144, 13.017], [-4.781, 5.02, 13.475], [-9.019, 0.945, 13.387], [-3.856, 2.371, 13.969], [-10.498, 4.583, 13.929], [-15.146, 3.037, 14.158], [-11.718, 1.798, 14.12], [-7.565, 3.446, 14.298], [-6.104, 0.667, 15.116], [-14.938, 0.304, 15.373], [-3.851, 5.1, 15.697], [-1.863, 0.981, 15.985], [-10.001, 3.392, 16.149], [-13.643, 1.995, 16.575], [-6.19, 5.065, 17.2], [-8.917, 0.598, 16.828], [-12.611, 4.676, 17.174], [-1.268, 3.657, 17.244], [-4.867, 2.347, 17.341], [-0.019, 0.868, 17.728], [-11.428, 1.988, 17.579], [-3.882, 5.134, 18.116], [-7.834, 3.274, 17.588], [-14.602, 4.722, 19.479], [-10.777, 0.413, 19.412], [-3.194, 3.337, 19.672], [-7.04, 1.388, 19.166], [-1.913, 0.558, 20.117], [-13.471, 1.913, 20.043], [-6.068, 4.179, 20.231], [-9.665, 3.038, 20.02], [-0.849, 3.26, 20.454], [-12.415, 4.515, 20.592], [-4.724, 1.393, 20.255], [-8.646, 0.232, 20.632], [-0.288, 1.78, 22.256], [-11.679, 3.034, 22.452], [-4.136, 0.085, 22.266], [-8.112, 4.134, 22.745]]}, "structure_relaxed_in_r2scan": {"lattice_angstrom": [[0.0, 5.44, 0.0], [-15.386, 0.0, 0.0], [7.105, -0.252, 38.704]], "species": ["La", "La", "La", "La", "Cu", "Cu", "Cu", "Cu", "Si", "Cu", "Si", "Cu", "Cu", "Si", "Cu", "Si", "La", "Si", "Si", "La", "Si", "La", "La", "Si", "Si", "Si", "Si", "Si", "Si", "Si", "La", "Si", "Si", "Si", "Si", "Si", "Si", "Si", "Si", "Si", "Si", "Si", "Si", "Si", "Si", "Si", "Si", "Si", "Si", "Si", "Si", "Si", "Si", "Si", "Si", "Si", "Si", "Si", "Si", "Si", "Si", "Si", "Si", "Si", "Si", "Si", "Si", "Si", "Si", "Si", "Si", "Si", "Si", "Si", "Si", "Si", "Si", "Si", "Si", "Si", "Si", "Si", "Si", "Si", "Si", "Si", "Si", "Si", "Si", "Si", "Si", "Si", "Si", "Si", "Si", "Si", "Si", "Si", "Si", "Si", "Si", "Si", "Si", "Si", "Si", "Si", "Si", "Si", "Si", "Si", "Si", "Si", "Si", "Si", "Si", "Si", "Si", "Si", "Si", "Cu", "Cu", "La", "Cu", "Si", "La", "Cu", "La", "La", "La", "Si", "Si", "Si", "Cu", "Cu", "Cu", "Cu", "La", "La", "La", "La", "Cu", "Cu", "Cu", "Cu", "Cu", "Cu", "Cu", "Cu", "La", "La", "La", "La", "Cu", "Cu", "Cu", "Cu", "Cu", "Cu", "Cu", "Cu"], "cartesian_positions_angstrom": [[-2.462, 6.023, -15.698], [-10.162, 3.084, -15.849], [-13.94, 1.7, -15.709], [-6.351, 4.614, -15.618], [-1.291, 3.278, -14.59], [-8.984, 5.905, -14.898], [-5.217, 2.015, -15.09], [-13.009, 4.309, -14.598], [-7.415, 2.148, -14.021], [0.092, 5.376, -13.725], [-11.091, 5.544, -13.944], [-3.659, 3.368, -13.681], [-8.932, 3.952, -13.326], [-1.935, 4.743, -12.781], [-11.759, 2.348, -13.28], [-13.211, 0.501, -12.838], [-4.711, 0.784, -12.4], [-9.68, 2.039, -12.167], [-7.934, 0.43, -12.443], [-14.545, 3.069, -11.788], [-3.255, 3.364, -11.296], [-7.046, 3.343, -10.94], [-10.904, 4.642, -10.877], [-1.674, 1.674, -12.818], [-13.774, 0.278, -10.537], [-12.404, 1.96, -9.698], [-8.152, 0.22, -9.486], [-4.37, 4.804, -9.714], [-5.901, 1.084, -9.538], [-9.946, 1.822, -9.631], [-1.5, 0.388, -9.838], [-15.267, 4.057, -7.827], [-7.748, 4.128, -7.654], [-5.788, 2.676, -7.716], [-9.705, 2.875, -7.543], [-13.282, 2.783, -7.661], [-11.519, 4.33, -7.731], [-3.79, 3.955, -7.62], [-1.83, 2.669, -7.794], [-13.461, 1.38, -5.769], [-9.617, 1.362, -5.744], [-5.779, 1.354, -5.761], [-1.876, 1.363, -5.806], [-11.542, 0.048, -5.732], [-7.689, 0.018, -5.734], [-3.831, 0.013, -5.79], [0.038, -0.04, -5.841], [-11.539, 4.08, -3.846], [-7.693, 4.08, -3.846], [-3.846, 4.08, -3.846], [0.0, 4.08, -3.846], [-9.616, 2.72, -3.846], [-5.77, 2.72, -3.846], [-1.923, 2.72, -3.846], [-13.462, 2.72, -3.846], [-9.616, 1.36, -1.923], [-5.77, 1.36, -1.923], [-1.923, 1.36, -1.923], [-13.462, 1.36, -1.923], [-7.693, 0.0, -1.923], [-3.846, 0.0, -1.923], [0.0, 0.0, -1.923], [-11.539, 0.0, -1.923], [-7.693, 4.08, 0.0], [-3.846, 4.08, 0.0], [0.0, 4.08, 0.0], [-11.539, 4.08, 0.0], [-5.77, 2.72, 0.0], [-1.923, 2.72, 0.0], [-13.462, 2.72, 0.0], [-9.616, 2.72, 0.0], [-5.77, 1.36, 1.923], [-1.923, 1.36, 1.923], [-13.462, 1.36, 1.923], [-9.616, 1.36, 1.923], [-3.846, 0.0, 1.923], [0.0, 0.0, 1.923], [-11.539, 0.0, 1.923], [-7.693, 0.0, 1.923], [-3.846, 4.08, 3.846], [0.0, 4.08, 3.846], [-11.539, 4.08, 3.846], [-7.693, 4.08, 3.846], [-1.923, 2.72, 3.846], [-13.462, 2.72, 3.846], [-9.616, 2.72, 3.846], [-5.77, 2.72, 3.846], [-1.921, 1.356, 5.769], [-13.446, 1.369, 5.779], [-9.631, 1.363, 5.782], [-5.774, 1.364, 5.766], [0.011, 0.007, 5.758], [-11.536, -0.009, 5.8], [-7.708, 0.005, 5.756], [-3.846, 0.009, 5.758], [-7.733, 4.061, 7.652], [-15.38, 4.06, 7.657], [-5.773, 2.752, 7.668], [-3.836, 4.101, 7.682], [-1.927, 2.721, 7.69], [-13.42, 2.734, 7.706], [-9.646, 2.69, 7.736], [-11.513, 4.109, 7.773], [-7.734, 0.028, 9.513], [-5.817, 1.368, 9.552], [-15.358, 0.033, 9.523], [-3.874, 0.037, 9.603], [-13.406, 1.326, 9.593], [-1.913, 1.407, 9.659], [-9.626, 1.405, 9.734], [-11.51, 5.373, 9.804], [-4.028, 4.02, 11.432], [-15.152, 4.142, 11.411], [-7.589, 4.284, 11.489], [-5.922, 2.576, 11.544], [-1.89, 2.847, 11.565], [-13.485, 2.479, 11.615], [-9.53, 2.753, 11.736], [-11.599, 4.094, 11.896], [-6.87, 0.749, 12.835], [-14.256, 0.427, 12.97], [-1.869, 0.166, 12.965], [-4.817, 5.084, 13.358], [-9.071, 1.049, 13.446], [-3.828, 2.442, 14.042], [-10.525, 4.667, 14.0], [-15.22, 3.026, 14.146], [-11.743, 1.847, 14.136], [-7.516, 3.476, 14.307], [-6.07, 0.74, 15.06], [-14.973, 0.301, 15.386], [-3.91, 5.032, 15.612], [-1.892, 0.776, 16.028], [-9.996, 3.418, 16.155], [-13.687, 1.981, 16.654], [-6.053, 4.835, 16.955], [-8.84, 0.657, 16.838], [-12.571, 4.69, 17.187], [-1.1, 3.458, 17.304], [-4.878, 2.166, 17.464], [-0.001, 0.695, 17.782], [-11.427, 1.982, 17.594], [-3.705, 4.886, 17.946], [-7.848, 3.328, 17.648], [-14.611, 4.636, 19.591], [-10.772, 0.464, 19.464], [-3.149, 3.239, 19.703], [-7.105, 1.639, 19.411], [-1.976, 0.443, 20.169], [-13.492, 1.843, 20.143], [-5.999, 4.327, 20.17], [-9.732, 3.1, 20.1], [-0.838, 3.138, 20.569], [-12.381, 4.494, 20.624], [-4.796, 1.558, 20.547], [-8.652, 0.286, 20.676], [-0.296, 1.577, 22.359], [-11.751, 3.09, 22.564], [-4.213, 0.069, 22.449], [-8.065, 4.196, 22.595]]}}, {"contact_face": "(11-20)", "contact_strains_percent": [3.3, -6.1], "area_angstrom2": 83.7, "formula": "Cu41La24Si112", "electron_barrier_eV": 0.38, "hole_barrier_eV": 0.74, "interface_energy_J_per_m2": -0.13, "k_mesh": [4, 4, 1], "largest_force_eV_per_angstrom": 0.066, "relaxation_settled": true, "thickest_mixed_layer_angstrom": 4.7, "contact_atoms": 65, "contact_atoms_over_3.6_angstrom_from_the_semiconductors": 29, "structure_from_the_learned_potential": {"lattice_angstrom": [[7.693, 0.0, 0.0], [0.0, 10.879, 0.0], [1.786, -1.915, 42.226]], "species": ["La", "La", "Cu", "Cu", "Cu", "Cu", "Cu", "Cu", "La", "La", "Si", "Cu", "Cu", "La", "Cu", "Cu", "Cu", "La", "Si", "Si", "Cu", "Si", "Si", "Si", "Si", "Si", "La", "La", "Si", "Si", "Si", "Si", "Si", "Si", "Si", "Si", "Si", "Si", "Si", "Si", "Si", "Si", "Si", "Si", "Si", "Si", "Si", "Si", "Si", "Si", "Si", "Si", "Si", "Si", "Si", "Si", "Si", "Si", "Si", "Si", "Si", "Si", "Si", "Si", "Si", "Si", "Si", "Si", "Si", "Si", "Si", "Si", "Si", "Si", "Si", "Si", "Si", "Si", "Si", "Si", "Si", "Si", "Si", "Si", "Si", "Si", "Si", "Si", "Si", "Si", "Si", "Si", "Si", "Si", "Si", "Si", "Si", "Si", "Si", "Si", "Si", "Si", "Si", "Si", "Si", "Si", "Si", "Si", "Si", "Si", "Si", "Si", "Si", "Si", "Si", "Si", "Si", "Si", "Si", "Si", "Si", "Si", "Si", "Si", "Cu", "La", "Si", "Si", "Si", "La", "Cu", "La", "La", "Cu", "Si", "Si", "Si", "Si", "Cu", "Cu", "Cu", "Cu", "Cu", "Cu", "Cu", "Cu", "Si", "La", "La", "La", "Cu", "Cu", "Cu", "Cu", "Cu", "Cu", "La", "La", "La", "Cu", "Cu", "Cu", "Cu", "Cu", "Cu", "La", "La", "La", "Cu", "Cu", "Cu", "Cu", "Cu", "Cu", "La", "La", "La"], "cartesian_positions_angstrom": [[1.054, 9.676, -16.272], [0.608, 2.136, -16.291], [5.834, 4.053, -16.155], [3.225, 3.797, -16.103], [5.866, -0.102, -15.963], [5.774, 8.098, -16.081], [3.274, 7.943, -15.973], [3.388, 0.489, -16.044], [0.621, 6.002, -16.036], [4.316, 5.882, -14.279], [-0.678, 8.393, -14.168], [-0.409, -0.2, -13.769], [2.025, 0.859, -13.95], [4.824, 2.162, -14.048], [1.693, 7.779, -13.824], [1.971, 3.559, -13.89], [-0.485, 4.106, -14.024], [4.171, 9.817, -13.046], [0.188, 1.996, -13.096], [1.494, 5.571, -12.804], [-0.675, 6.345, -13.018], [2.375, 1.938, -11.879], [2.867, 7.384, -11.814], [6.451, 0.622, -11.672], [3.323, 4.132, -11.841], [5.28, 7.273, -11.717], [0.185, 8.612, -11.137], [6.411, 3.932, -11.187], [5.513, 1.381, -9.516], [3.784, 10.674, -9.779], [2.207, 6.793, -9.557], [1.954, 1.294, -9.634], [3.862, 5.148, -9.601], [7.552, 0.26, -9.515], [5.75, 6.654, -9.492], [0.203, 5.626, -9.461], [1.993, 8.214, -7.712], [-0.018, 9.479, -7.791], [5.771, 2.784, -7.659], [3.868, 9.585, -7.702], [1.931, 2.684, -7.712], [5.722, 8.153, -7.687], [3.822, 4.029, -7.577], [0.05, 4.102, -7.685], [5.771, 6.798, -5.763], [5.811, 1.36, -5.775], [1.902, 6.827, -5.786], [1.922, 1.342, -5.78], [0.011, -0.04, -5.811], [-0.001, 5.442, -5.753], [3.871, 0.024, -5.765], [3.823, 5.474, -5.743], [0.0, 9.519, -3.846], [0.0, 4.08, -3.846], [3.846, 9.519, -3.846], [3.846, 4.08, -3.846], [1.923, 2.72, -3.846], [1.923, 8.159, -3.846], [5.77, 2.72, -3.846], [5.77, 8.159, -3.846], [1.923, 1.36, -1.923], [1.923, 6.8, -1.923], [5.77, 1.36, -1.923], [5.77, 6.8, -1.923], [3.846, 5.44, -1.923], [3.846, 0.0, -1.923], [0.0, 5.44, -1.923], [0.0, 0.0, -1.923], [3.846, 4.08, 0.0], [3.846, 9.519, 0.0], [0.0, 4.08, 0.0], [0.0, 9.519, 0.0], [5.77, 8.159, 0.0], [5.77, 2.72, 0.0], [1.923, 8.159, 0.0], [1.923, 2.72, 0.0], [5.77, 6.8, 1.923], [5.77, 1.36, 1.923], [1.923, 6.8, 1.923], [1.923, 1.36, 1.923], [0.0, 0.0, 1.923], [0.0, 5.44, 1.923], [3.846, 0.0, 1.923], [3.846, 5.44, 1.923], [0.0, 9.519, 3.846], [0.0, 4.08, 3.846], [3.846, 9.519, 3.846], [3.846, 4.08, 3.846], [1.923, 2.72, 3.846], [1.923, 8.159, 3.846], [5.77, 2.72, 3.846], [5.77, 8.159, 3.846], [1.92, 1.367, 5.781], [1.928, 6.789, 5.757], [5.764, 1.358, 5.778], [5.762, 6.802, 5.78], [3.847, 5.439, 5.783], [3.842, 0.002, 5.764], [-0.008, 5.446, 5.766], [-0.003, -0.008, 5.763], [0.008, 9.468, 7.654], [1.905, 2.764, 7.695], [5.748, 2.722, 7.708], [3.854, 9.524, 7.683], [7.654, 4.091, 7.689], [1.954, 8.13, 7.683], [3.843, 4.091, 7.726], [5.75, 8.135, 7.73], [0.015, 0.06, 9.456], [1.914, 1.389, 9.594], [5.798, 1.387, 9.648], [3.835, 0.04, 9.58], [1.925, 6.703, 9.574], [7.654, 5.409, 9.637], [5.725, 6.792, 9.71], [3.857, 5.312, 9.767], [1.655, 8.16, 11.362], [0.005, 9.758, 11.424], [1.92, 2.617, 11.635], [7.768, 4.124, 11.616], [3.635, 9.633, 11.534], [5.782, 8.393, 11.481], [5.936, 2.504, 11.746], [3.966, 3.772, 11.714], [3.011, 0.683, 12.748], [3.686, 6.598, 12.68], [0.502, 6.11, 12.971], [1.623, 1.998, 14.101], [6.468, 7.519, 13.674], [5.842, 10.676, 13.592], [3.224, 3.805, 14.042], [1.496, 9.364, 14.173], [6.303, 3.882, 14.634], [3.673, 1.437, 15.114], [0.184, 0.957, 15.697], [1.172, 6.035, 15.215], [3.9, 9.874, 15.664], [3.6, 5.656, 15.478], [4.842, 7.667, 15.404], [7.22, 7.692, 16.055], [5.586, 11.535, 16.497], [7.306, 2.192, 17.545], [4.914, 2.823, 17.363], [7.63, 9.888, 17.17], [7.525, 5.489, 17.201], [5.043, 5.433, 17.265], [5.338, 9.275, 17.378], [2.08, 3.62, 16.989], [2.516, 7.582, 17.556], [2.595, 11.427, 17.823], [3.744, 5.39, 19.468], [3.936, 9.354, 19.514], [3.69, 2.65, 19.634], [1.233, 5.482, 19.462], [1.23, 9.478, 19.506], [1.123, 2.392, 19.665], [6.516, 7.461, 19.418], [6.342, 11.283, 19.723], [6.352, 4.024, 19.723], [7.67, 5.835, 21.754], [7.689, 9.323, 21.669], [7.597, 2.21, 21.86], [5.055, 5.767, 21.727], [5.142, 9.367, 21.658], [5.03, 2.233, 21.808], [2.596, 7.559, 21.617], [2.516, 11.232, 21.739], [2.437, 4.029, 21.943], [3.805, 5.807, 23.948], [3.881, 9.505, 23.813], [3.777, 2.119, 23.97], [1.214, 6.028, 23.982], [1.247, 9.187, 23.853], [1.229, 2.188, 23.964], [6.319, 7.611, 23.81], [6.441, 11.157, 23.939], [6.302, 4.025, 23.998]]}, "structure_relaxed_in_r2scan": {"lattice_angstrom": [[7.693, 0.0, 0.0], [0.0, 10.879, 0.0], [1.799, -1.943, 42.304]], "species": ["La", "La", "Cu", "Cu", "Cu", "Cu", "Cu", "Cu", "La", "La", "Si", "Cu", "Cu", "La", "Cu", "Cu", "Cu", "La", "Si", "Si", "Cu", "Si", "Si", "Si", "Si", "Si", "La", "La", "Si", "Si", "Si", "Si", "Si", "Si", "Si", "Si", "Si", "Si", "Si", "Si", "Si", "Si", "Si", "Si", "Si", "Si", "Si", "Si", "Si", "Si", "Si", "Si", "Si", "Si", "Si", "Si", "Si", "Si", "Si", "Si", "Si", "Si", "Si", "Si", "Si", "Si", "Si", "Si", "Si", "Si", "Si", "Si", "Si", "Si", "Si", "Si", "Si", "Si", "Si", "Si", "Si", "Si", "Si", "Si", "Si", "Si", "Si", "Si", "Si", "Si", "Si", "Si", "Si", "Si", "Si", "Si", "Si", "Si", "Si", "Si", "Si", "Si", "Si", "Si", "Si", "Si", "Si", "Si", "Si", "Si", "Si", "Si", "Si", "Si", "Si", "Si", "Si", "Si", "Si", "Si", "Si", "Si", "Si", "Si", "Cu", "La", "Si", "Si", "Si", "La", "Cu", "La", "La", "Cu", "Si", "Si", "Si", "Si", "Cu", "Cu", "Cu", "Cu", "Cu", "Cu", "Cu", "Cu", "Si", "La", "La", "La", "Cu", "Cu", "Cu", "Cu", "Cu", "Cu", "La", "La", "La", "Cu", "Cu", "Cu", "Cu", "Cu", "Cu", "La", "La", "La", "Cu", "Cu", "Cu", "Cu", "Cu", "Cu", "La", "La", "La"], "cartesian_positions_angstrom": [[1.103, 9.683, -16.326], [0.553, 2.138, -16.305], [5.822, 4.084, -16.183], [3.212, 3.777, -16.159], [5.853, -0.157, -15.967], [5.795, 8.084, -16.136], [3.296, 7.951, -16.017], [3.403, 0.533, -16.052], [0.593, 6.002, -16.068], [4.273, 5.864, -14.313], [-0.676, 8.429, -14.221], [-0.369, -0.18, -13.781], [2.047, 0.868, -13.964], [4.807, 2.201, -14.022], [1.665, 7.786, -13.85], [1.969, 3.618, -13.99], [-0.491, 4.099, -14.044], [4.228, 9.81, -13.08], [0.198, 2.022, -13.061], [1.465, 5.588, -12.759], [-0.693, 6.381, -13.092], [2.344, 1.977, -11.878], [2.851, 7.438, -11.836], [6.482, 0.632, -11.686], [3.302, 4.153, -11.878], [5.26, 7.243, -11.721], [0.151, 8.623, -11.147], [6.368, 3.958, -11.2], [5.52, 1.334, -9.527], [3.793, 10.624, -9.812], [2.202, 6.812, -9.566], [1.994, 1.283, -9.626], [3.825, 5.147, -9.604], [7.579, 0.24, -9.494], [5.738, 6.625, -9.486], [0.21, 5.595, -9.483], [1.998, 8.202, -7.686], [-0.014, 9.472, -7.759], [5.775, 2.782, -7.681], [3.87, 9.582, -7.708], [1.928, 2.664, -7.706], [5.716, 8.139, -7.685], [3.811, 4.023, -7.581], [0.059, 4.103, -7.681], [5.776, 6.791, -5.758], [5.802, 1.364, -5.783], [1.905, 6.815, -5.772], [1.919, 1.334, -5.772], [0.006, -0.038, -5.8], [0.002, 5.432, -5.752], [3.869, 0.017, -5.77], [3.828, 5.468, -5.743], [0.0, 9.519, -3.846], [0.0, 4.08, -3.846], [3.846, 9.519, -3.846], [3.846, 4.08, -3.846], [1.923, 2.72, -3.846], [1.923, 8.159, -3.846], [5.77, 2.72, -3.846], [5.77, 8.159, -3.846], [1.923, 1.36, -1.923], [1.923, 6.8, -1.923], [5.77, 1.36, -1.923], [5.77, 6.8, -1.923], [3.846, 5.44, -1.923], [3.846, 0.0, -1.923], [0.0, 5.44, -1.923], [0.0, 0.0, -1.923], [3.846, 4.08, 0.0], [3.846, 9.519, 0.0], [0.0, 4.08, 0.0], [0.0, 9.519, 0.0], [5.77, 8.159, 0.0], [5.77, 2.72, 0.0], [1.923, 8.159, 0.0], [1.923, 2.72, 0.0], [5.77, 6.8, 1.923], [5.77, 1.36, 1.923], [1.923, 6.8, 1.923], [1.923, 1.36, 1.923], [0.0, 0.0, 1.923], [0.0, 5.44, 1.923], [3.846, 0.0, 1.923], [3.846, 5.44, 1.923], [0.0, 9.519, 3.846], [0.0, 4.08, 3.846], [3.846, 9.519, 3.846], [3.846, 4.08, 3.846], [1.923, 2.72, 3.846], [1.923, 8.159, 3.846], [5.77, 2.72, 3.846], [5.77, 8.159, 3.846], [1.914, 1.371, 5.78], [1.926, 6.792, 5.756], [5.764, 1.359, 5.777], [5.759, 6.801, 5.773], [3.846, 5.44, 5.779], [3.838, 0.006, 5.756], [-0.009, 5.45, 5.766], [-0.004, -0.012, 5.764], [-0.003, 9.468, 7.657], [1.903, 2.763, 7.694], [5.756, 2.729, 7.7], [3.845, 9.533, 7.67], [7.657, 4.104, 7.69], [1.947, 8.132, 7.682], [3.843, 4.088, 7.714], [5.739, 8.14, 7.713], [0.001, 0.058, 9.456], [1.898, 1.392, 9.588], [5.796, 1.408, 9.636], [3.845, 0.064, 9.543], [1.916, 6.71, 9.577], [7.64, 5.422, 9.647], [5.709, 6.799, 9.683], [3.843, 5.301, 9.751], [1.734, 8.248, 11.317], [0.016, 9.756, 11.427], [1.878, 2.604, 11.638], [7.733, 4.119, 11.614], [3.658, 9.684, 11.495], [5.791, 8.386, 11.471], [5.881, 2.502, 11.749], [3.916, 3.777, 11.721], [3.01, 0.677, 12.772], [3.672, 6.608, 12.645], [0.461, 6.041, 13.043], [1.653, 2.032, 14.099], [6.453, 7.521, 13.677], [5.825, 10.687, 13.566], [3.193, 3.871, 14.071], [1.491, 9.285, 14.164], [6.261, 3.89, 14.681], [3.707, 1.485, 15.132], [0.258, 0.94, 15.714], [1.099, 6.016, 15.303], [3.904, 9.927, 15.671], [3.569, 5.724, 15.48], [4.817, 7.719, 15.384], [7.156, 7.66, 16.126], [5.641, 11.527, 16.456], [7.342, 2.188, 17.558], [4.918, 2.769, 17.376], [7.669, 9.882, 17.164], [7.509, 5.448, 17.276], [4.993, 5.412, 17.294], [5.375, 9.246, 17.333], [2.129, 3.654, 17.021], [2.492, 7.646, 17.511], [2.616, 11.375, 17.882], [3.758, 5.421, 19.515], [3.988, 9.314, 19.529], [3.707, 2.652, 19.64], [1.247, 5.489, 19.487], [1.276, 9.459, 19.587], [1.137, 2.364, 19.682], [6.548, 7.483, 19.417], [6.389, 11.244, 19.727], [6.367, 3.978, 19.719], [7.676, 5.848, 21.774], [7.712, 9.308, 21.726], [7.609, 2.173, 21.883], [5.069, 5.758, 21.736], [5.171, 9.378, 21.702], [5.037, 2.195, 21.813], [2.642, 7.558, 21.647], [2.547, 11.227, 21.804], [2.444, 4.014, 21.934], [3.804, 5.776, 23.975], [3.886, 9.512, 23.858], [3.787, 2.092, 24.005], [1.202, 5.978, 24.0], [1.243, 9.173, 23.918], [1.224, 2.184, 24.002], [6.314, 7.597, 23.861], [6.434, 11.158, 23.998], [6.3, 4.013, 23.989]]}}], "notes_on_the_results": {"notes": ["at hole barriers under 0.25 eV the Fermi level is inside r²SCAN's own valence band, whose holes may hold the barrier up", "in all of its cells the two crystals have mixed, so the interface isn't abrupt: the barrier there is that of the mixed layer found, and not of the contact's own crystal and face, and the interface energy includes the heat of that reaction, as far as this thin cell and short search let it go", "the search could add or remove atoms at the chemical potentials given, as if from a reservoir, and the interface energy includes what that gained; had the two crystals been their only source, with pure elements left over, the same cells would give −0.18 J/m², or less if those elements reacted in turn"]}, "run_times": ["structure search with the learned potential PET-MAD, 4 runs (148 to 203 atoms): 594 to 678 s each on 16 vCPUs (AMD EPYC, Intel Xeon).", "r²SCAN relaxation in our DFT code, 3 runs (148 to 177 atoms): 108 to 667 s each on 16 vCPUs (Intel Xeon).", "r²SCAN single point in our DFT code (148 atoms): 1,456 s on 16 vCPUs (AMD EPYC).", "r²SCAN single point in our DFT code, 2 runs (160 to 177 atoms): 183 to 336 s each on 16 vCPUs (AMD EPYC)."]}